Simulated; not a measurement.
{"formula": "Ca3Cr2Si3O12", "space_group": "Ia-3d", "property": "relaxed structure and ground state", "method": {"name": "vdW-DF-cx", "program": "VASP 6.6.1", "in_general": "The crystal is relaxed with density functional theory in VASP, a plane-wave PAW code, using vdW-DF-cx, a nonlocal van der Waals functional, with spin. DFT starts from a learned potential's guess (PET-MAD or PET-OMat) where that lies near the starting structure, and from the starting structure too where the guess goes far. A few collinear magnetic orders are tried wherever a moment survives, and the relaxation keeps the starting symmetry unless such an order lowers it. All this is at 0 K, for perfectly ordered crystals, without zero-point energy, spin–orbit coupling or a Hubbard U. VASP gives the energies, forces and stresses, and our own optimiser moves the atoms and the cell, with the stress corrected for the finite cutoff.", "caveats": ["This functional's exchange is a GGA's, which makes a magnetic insulator's gap far too narrow, or closes it. In our test rev-vdW-DF2 gave NiCl₂ 1.0 eV, where HSE06 gave 4.2."]}, "notes": ["This functional's exchange is a GGA's, which makes a magnetic insulator's gap far too narrow, or closes it. In our test rev-vdW-DF2 gave NiCl₂ 1.0 eV, where HSE06 gave 4.2."], "values": {"volume_Å3_per_atom": 10.78, "density_g_per_cm3": 3.85, "formation_energy_eV_per_atom": -2.89, "band_gap_eV": 2.24, "least_direct_gap_eV": 2.26, "magnetic_order": "antiferromagnetic", "net_spin_moment_μB_per_formula_unit": 0.0, "largest_atomic_spin_moment_μB": 2.39}, "structure": {"cell": {"a": 11.992}, "sites": [["Ca", "24c", 0.125, 0, 0.25], ["Cr", "16a", 0, 0, 0], ["Si", "24d", 0.375, 0, 0.25], ["O", "96h", 0.0386, 0.0488, 0.654]], "relaxed_in": "vdW-DF-cx", "starting_structure": "a measured one from the Crystallography Open Database", "before_relaxation": {"space_group": "Ia-3d", "cell": {"a": 11.997}, "sites": [["Ca", "24c", 0.125, 0, 0.25], ["Cr", "16a", 0, 0, 0], ["Si", "24d", 0.375, 0, 0.25], ["O", "96h", 0.0392, 0.0477, 0.6543]]}}, "measured": ["Measured at an unlisted temperature: a = 11.997 Å (Andrut and Wildner, Physics and Chemistry of Minerals, 2002; COD 9007149). The relaxed volume is 0.1% smaller. In the measured cell, the relaxed fractional coordinates put every atom within 0.02 Å of its measured place."], "notes_on_the_results": {"notes": ["Relaxed Ca₃Cr₂Si₃O₁₂: space group Ia-3d, 80 atoms in the primitive cell, 10.78 Å³ per atom, 3.85 g/cm³", "Neighbours: Ca has 8 O (4 at 2.35 and 4 at 2.48 Å). Cr has 6 O at 1.99 Å [CrO₆ octahedron]. Si has 4 O at 1.66 Å [SiO₄ tetrahedron, angles 103 to 113°]. O has 1 Si at 1.66 Å, 1 Cr at 1.99 Å (Si–O–Cr 133°) and 2 Ca at 2.35 and 2.48 Å. The shortest Ca–Si distance is 3.00 Å, Ca–Cr 3.35 Å, Cr–Si 3.35 Å, Ca–Ca 3.67 Å and Si–Si 3.67 Å.", "Formation energy: −2.890 eV per atom, from fcc Ca (space group Fm-3m), antiferromagnetic bcc Cr (space group Im-3m), Si (space group Fd-3m) and O₂ molecules.", "Magnetism: antiferromagnetic, with no net moment. Spins are opposed in all of the Cr–Cr pairs at 5.19 Å and in none at 6.00 Å. The spins form alternating (100) layers, 3.0 Å apart. The moments within atomic spheres, whose radii are about 0.4 of each atom's shortest bond and so grow with it, are Cr ±2.39 μB. A doubled cell would be over our limit of 80 atoms, so spins that are one cell apart were parallel in every start.", "This is the lowest state found from five collinear starts. On the structure relaxed from parallel spins, rougher runs with fewer k-points give the states these energies in meV per Cr, by the share of Cr–Cr pairs that are opposed: this order (all at 5.19 Å), −3.4; parallel, 0; half at 5.19 Å, +0.6; no moments, +1854. With the full k-points, and relaxed only where that promised a gain, this state lies 3.4 meV per Cr below parallel spins. Relaxing this order promised next to no gain, so its structure is the one to which the parallel start relaxed. In the list, the state at +1854 is a metal.", "Band gap (vdW-DF-cx): 2.24 eV, indirect, from H to a point near k = (0.36, 0, 0). The least direct gap is 2.26 eV, at H. Here k is in the reciprocal axes of the conventional cell."]}, "run_times": {"this_calculation": ["The learned potential PET-OMat, first guess at the structure, which DFT may not use (80 atoms): 15 s on 4 vCPUs (Intel Xeon).", "VASP, vdW-DF-cx single point, 8 runs (80 atoms): from 5.8 min (2×2×2 k-mesh, light settings) to 15 min (3×3×3 k-mesh, spin-polarised) on 32 vCPUs, summing to 75 min.", "The learned potential PET-OMat, finite-difference Hessian to precondition DFT's relaxation (80 atoms): 11 s on 4 vCPUs (Intel Xeon).", "VASP, vdW-DF-cx relaxation (80 atoms, 2×2×2 k-mesh, spin-polarised, 3 steps): 25 min on 32 vCPUs (Intel Xeon).", "VASP, vdW-DF-cx single point with band energies (80 atoms, 3×3×3 k-mesh, bands at 21 k-points, spin-polarised): 71 min on 32 vCPUs (AMD EPYC).", "Together these used 91 vCPU-hours."]}}